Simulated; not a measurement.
{"material": "amorphous Sn₀.₉La₀.₁O₁.₉₅ on SiGe", "family": "amorphous insulators on silicon, germanium and other cubic channels", "design": {"channel": "SiGe", "host": "Sn", "guest": "La", "share": 0.1, "nitrogen": 0}, "what": "one periodic stack of amorphous Sn₀.₉La₀.₁O₁.₉₅ and SiGe(001), with two interfaces", "formula": "La4Sn38Ge44O98Si44", "method": "A stack is periodic, with two abrupt interfaces on SiGe(001), and has no native oxide, interlayer, hydrogen or fixed charge. The insulator has just enough extra anions to take the electrons of the faces' cut bonds. The channel is an unstrained, ordered cell of eight atoms, and not a random alloy. The insulator was melted and quenched between the faces by the learned potential PET-MAD, with every mass set to 25 u, under restraints that keep the channel whole, its back bonds free of anions, the anions apart and the film unpolarised. Then r²SCAN relaxed it for up to about eight steps at one k-point, with the channel's inner planes held, and lined up the two sides by the potentials at their atoms. The insulator's edges are medians over 6 cells of the glass alone, which PET-MAD quenched and r²SCAN relaxed. They are from PBE0 with 1/ε∞ of exact exchange, in one snapshot of PET-MAD's zero-point and 300 K vibrations. The channel's edges are HSE06's at r²SCAN's lattice, with the valence edge raised as spin–orbit coupling raises r²SCAN's. The code is our DFT code, but for the channel's lattice and spin–orbit shift and the glass's ε∞, which are VASP's.", "check_against_measurements": {"summary": "This method failed its check, against internal photoemission from one group on 12 channels and photoemission from seven groups on silicon. Between channels, a change in the insulator's conduction edge over the channel's valence edge was 0.68 eV off (root mean square), where 0.5 was allowed and predicting no change gives 0.70. A change of insulator was 0.69 eV off for electrons, against 0.64, and 0.87 for holes, against 0.92. Without silica, both were about twice as far off as predicting no change. Against internal photoemission, the conduction edges of insulators other than silica lay 0.5 eV too low on silicon, on average, and 0.5 eV too high on germanium. Barriers for holes were 0.7 eV too high on average, and Al₂O₃'s and HfO₂'s on silicon 0.9 to 2.3 eV too high. Nine of the alloy channels weren't compared, SiGe among them. The channel's gap, which the barrier for electrons subtracts, is unchecked, as are the density, the permittivity and the bonds.", "properties": {}}, "caveats": ["The potential feels no long-range field, and it sets where the ions near the interface end up, and so the interface's dipole. Melting eight pairs again in r²SCAN moved their mean barriers by up to 0.7 eV, and the standard errors leave that out.", "A stack has a gap if r²SCAN gives it over 0.3 eV at its one k-point. The others are averaged in, and the mean is unsound if they are the majority.", "By our own rule, a cell is partly crystallised if its cations' strongest Bragg peak is over half a perfect crystal's. Glassy ones have 0.15 to 0.4 of it, and some lie between.", "The hybrid's gaps of these glasses can miss those of real films by about 2 eV either way. Silica's is 9.9 eV against a measured 8.9 (Afanas'ev and Stesmans, 2000)."], "this_stack": {"electron_barrier_ev": -1.002, "hole_barrier_ev": 3.482, "r2scan_gap_at_one_k_point_ev": 0.115}, "mean_of_all_stacks": {"electron_barrier_ev": -0.892, "hole_barrier_ev": 3.372, "percent_with_a_gap": 50.0}, "partly_crystallised": false, "strongest_bragg_peak_of_the_cations": 0.258, "mean_atom_of_the_channel_faces": {"bonds_to_insulator_anions": 2.312, "bonds_to_insulator_cations": 0.0, "bonds_along_the_face": 0.0, "share_with_under_four_bonds": 0.0}, "largest_force_left_ev_angstrom": 0.541, "quench_ps": 13.8, "structure_from_learned_potential": {"lattice_angstrom": [[11.106, 0.0, 0.0], [0.0, 11.106, 0.0], [0.0, 0.0, 32.529]], "sites_fractional": [["Si", 0.0204, 0.0081, 0.435], ["Ge", 0.2176, 0.2347, 0.4281], ["Si", 0.9676, 0.4799, 0.4242], ["Ge", 0.271, 0.7597, 0.42], ["Si", 0.5046, 0.9313, 0.4305], ["Ge", 0.7675, 0.2626, 0.4262], ["Si", 0.5341, 0.4893, 0.4507], ["Ge", 0.6816, 0.7536, 0.4448], ["Si", 0.109, 0.373, 0.3826], ["Ge", 0.3798, 0.1345, 0.3884], ["Si", 0.1155, 0.8746, 0.3852], ["Ge", 0.3911, 0.6047, 0.3847], ["Si", 0.6136, 0.3844, 0.3895], ["Ge", 0.884, 0.1138, 0.3871], ["Si", 0.6265, 0.8514, 0.379], ["Ge", 0.8685, 0.6298, 0.3838], ["Si", 0.9972, 0.2423, 0.341], ["Ge", 0.2482, 0.9998, 0.3438], ["Si", 0.9999, 0.7485, 0.342], ["Ge", 0.2445, 0.4974, 0.3426], ["Si", 0.5046, 0.2554, 0.3437], ["Ge", 0.7489, 0.9973, 0.3431], ["Si", 0.4968, 0.7386, 0.3389], ["Ge", 0.7414, 0.5006, 0.3431], ["Si", 0.1223, 0.125, 0.2987], ["Ge", 0.3778, 0.375, 0.2987], ["Si", 0.1223, 0.625, 0.2987], ["Ge", 0.3778, 0.875, 0.2987], ["Si", 0.6223, 0.125, 0.2987], ["Ge", 0.8778, 0.375, 0.2987], ["Si", 0.6223, 0.625, 0.2987], ["Ge", 0.8778, 0.875, 0.2987], ["Si", 0.0027, 0.0, 0.2561], ["Ge", 0.2472, 0.25, 0.2561], ["Si", 0.0027, 0.5, 0.2561], ["Ge", 0.2472, 0.75, 0.2561], ["Si", 0.5027, 0.0, 0.2561], ["Ge", 0.7472, 0.25, 0.2561], ["Si", 0.5027, 0.5, 0.2561], ["Ge", 0.7472, 0.75, 0.2561], ["Si", 0.1223, 0.375, 0.2134], ["Ge", 0.3778, 0.125, 0.2134], ["Si", 0.1223, 0.875, 0.2134], ["Ge", 0.3778, 0.625, 0.2134], ["Si", 0.6223, 0.375, 0.2134], ["Ge", 0.8778, 0.125, 0.2134], ["Si", 0.6223, 0.875, 0.2134], ["Ge", 0.8778, 0.625, 0.2134], ["Si", 0.0027, 0.25, 0.1707], ["Ge", 0.2472, 0.0, 0.1707], ["Si", 0.0027, 0.75, 0.1707], ["Ge", 0.2472, 0.5, 0.1707], ["Si", 0.5027, 0.25, 0.1707], ["Ge", 0.7472, 0.0, 0.1707], ["Si", 0.5027, 0.75, 0.1707], ["Ge", 0.7472, 0.5, 0.1707], ["Si", 0.1223, 0.125, 0.128], ["Ge", 0.3778, 0.375, 0.128], ["Si", 0.1223, 0.625, 0.128], ["Ge", 0.3778, 0.875, 0.128], ["Si", 0.6223, 0.125, 0.128], ["Ge", 0.8778, 0.375, 0.128], ["Si", 0.6223, 0.625, 0.128], ["Ge", 0.8778, 0.875, 0.128], ["Si", 0.003, 0.9978, 0.0851], ["Ge", 0.2487, 0.2467, 0.084], ["Si", 0.004, 0.498, 0.0824], ["Ge", 0.2525, 0.7476, 0.0841], ["Si", 0.5038, 0.9953, 0.0832], ["Ge", 0.7483, 0.2514, 0.0858], ["Si", 0.4996, 0.5021, 0.0848], ["Ge", 0.7476, 0.7546, 0.0849], ["Si", 0.1214, 0.3646, 0.0398], ["Ge", 0.381, 0.1222, 0.0404], ["Si", 0.1254, 0.8759, 0.0418], ["Ge", 0.394, 0.6345, 0.0388], ["Si", 0.6146, 0.3684, 0.0436], ["Ge", 0.8854, 0.1321, 0.0452], ["Si", 0.6301, 0.8755, 0.0392], ["Ge", 0.8612, 0.619, 0.0406], ["Si", 0.0152, 0.2239, 0.9967], ["Ge", 0.2297, 0.0188, 0.9978], ["Si", 0.063, 0.7348, 0.9923], ["Ge", 0.2427, 0.5083, 0.0011], ["Si", 0.5218, 0.2297, 0.9999], ["Ge", 0.7423, 0.0333, 0.0009], ["Si", 0.5889, 0.7598, 0.98], ["Ge", 0.7106, 0.5109, 0.9993], ["O", 0.735, 0.5675, 0.75], ["O", 0.7855, 0.511, 0.9506], ["Sn", 0.8056, 0.8722, 0.7654], ["Sn", 0.4102, 0.24, 0.9071], ["Sn", 0.4092, 0.7397, 0.845], ["O", 0.9143, 0.7124, 0.991], ["O", 0.7472, 0.8995, 0.6237], ["O", 0.7709, 0.7214, 0.559], ["O", 0.5475, 0.8462, 0.8744], ["O", 0.4633, 0.1337, 0.6003], ["O", 0.5027, 0.7732, 0.7143], ["O", 0.1098, 0.7182, 0.8621], ["Sn", 0.9803, 0.0795, 0.6878], ["O", 0.1974, 0.3873, 0.6215], ["O", 0.9693, 0.9504, 0.476], ["O", 0.6893, 0.9997, 0.7408], ["O", 0.8097, 0.5507, 0.6685], ["O", 0.0837, 0.3816, 0.7898], ["O", 0.8195, 0.0163, 0.9532], ["O", 0.0372, 0.6532, 0.6748], ["O", 0.5741, 0.1555, 0.7956], ["O", 0.1919, 0.4873, 0.8584], ["O", 0.5805, 0.1152, 0.6842], ["O", 0.7397, 0.1944, 0.4739], ["O", 0.2152, 0.7803, 0.7381], ["Sn", 0.3792, 0.9629, 0.6048], ["La", 0.3757, 0.0611, 0.818], ["O", 0.8703, 0.8225, 0.8902], ["O", 0.9616, 0.4475, 0.5963], ["O", 0.1196, 0.1133, 0.4426], ["Sn", 0.6399, 0.833, 0.5778], ["O", 0.8115, 0.0678, 0.6693], ["Sn", 0.7232, 0.8919, 0.8643], ["O", 0.0129, 0.733, 0.5359], ["O", 0.1097, 0.7556, 0.9456], ["O", 0.9559, 0.0177, 0.75], ["O", 0.7528, 0.3015, 0.8937], ["O", 0.9491, 0.7534, 0.7606], ["Sn", 0.8815, 0.8496, 0.5207], ["O", 0.7154, 0.0796, 0.8761], ["O", 0.8447, 0.2218, 0.8077], ["Sn", 0.9636, 0.0792, 0.8166], ["La", 0.1031, 0.9047, 0.891], ["O", 0.993, 0.1274, 0.6261], ["Sn", 0.4123, 0.911, 0.9166], ["O", 0.8194, 0.9695, 0.8163], ["O", 0.7016, 0.3455, 0.6524], ["O", 0.5008, 0.3077, 0.8589], ["Sn", 0.1183, 0.0605, 0.5846], ["O", 0.3113, 0.9101, 0.8637], ["Sn", 0.1881, 0.2543, 0.7549], ["O", 0.6181, 0.6076, 0.4563], ["O", 0.9738, 0.0725, 0.8787], ["Sn", 0.7091, 0.584, 0.8158], ["O", 0.7074, 0.1735, 0.5879], ["Sn", 0.177, 0.6089, 0.9064], ["O", 0.0847, 0.9324, 0.8129], ["Sn", 0.8295, 0.0468, 0.5991], ["O", 0.9673, 0.4966, 0.734], ["Sn", 0.3605, 0.4014, 0.5055], ["O", 0.7465, 0.9592, 0.5441], ["Sn", 0.6821, 0.452, 0.7015], ["O", 0.6276, 0.141, 0.9826], ["O", 0.7193, 0.7683, 0.8107], ["O", 0.3163, 0.6187, 0.6842], ["Sn", 0.6722, 0.2336, 0.8418], ["O", 0.4665, 0.0758, 0.8957], ["O", 0.5422, 0.3822, 0.4866], ["O", 0.0405, 0.2319, 0.7142], ["O", 0.2941, 0.6571, 0.8049], ["O", 0.4668, 0.8267, 0.966], ["La", 0.0901, 0.617, 0.8033], ["O", 0.9306, 0.2631, 0.958], ["Sn", 0.6691, 0.9439, 0.68], ["Sn", 0.1283, 0.9368, 0.7534], ["O", 0.6936, 0.7811, 0.946], ["O", 0.4919, 0.0779, 0.4262], ["O", 0.4338, 0.32, 0.6502], ["Sn", 0.8993, 0.374, 0.7749], ["O", 0.2646, 0.2796, 0.4771], ["O", 0.0458, 0.5356, 0.4609], ["Sn", 0.3198, 0.2562, 0.6065], ["O", 0.3978, 0.3502, 0.5611], ["O", 0.3104, 0.8093, 0.6377], ["O", 0.5435, 0.3411, 0.7297], ["O", 0.5824, 0.8706, 0.468], ["Sn", 0.6088, 0.1694, 0.5152], ["O", 0.2627, 0.9723, 0.9459], ["Sn", 0.6427, 0.182, 0.7388], ["O", 0.1178, 0.6111, 0.0092], ["Sn", 0.1418, 0.3193, 0.85], ["O", 0.2365, 0.7358, 0.4726], ["O", 0.3429, 0.6993, 0.9001], ["O", 0.537, 0.5389, 0.6768], ["O", 0.8142, 0.7585, 0.4722], ["Sn", 0.5902, 0.223, 0.6336], ["O", 0.2404, 0.9495, 0.5651], ["O", 0.4177, 0.5239, 0.7534], ["Sn", 0.8672, 0.4462, 0.8904], ["O", 0.2369, 0.4881, 0.9469], ["La", 0.0328, 0.423, 0.6674], ["O", 0.5862, 0.6151, 0.9895], ["O", 0.1163, 0.127, 0.9811], ["O", 0.4844, 0.8939, 0.5612], ["Sn", 0.8359, 0.6833, 0.9288], ["O", 0.2483, 0.0984, 0.6294], ["O", 0.2503, 0.0744, 0.7523], ["O", 0.9839, 0.3157, 0.8775], ["Sn", 0.1179, 0.6433, 0.5011], ["O", 0.655, 0.3969, 0.8082], ["O", 0.9807, 0.5729, 0.9117], ["Sn", 0.4713, 0.7113, 0.6578], ["O", 0.1978, 0.4995, 0.5296], ["O", 0.2345, 0.3691, 0.7094], ["O", 0.8804, 0.4982, 0.8204], ["Sn", 0.3958, 0.4392, 0.6974], ["Sn", 0.4686, 0.4185, 0.8027], ["O", 0.3889, 0.52, 0.4593], ["O", 0.7505, 0.5865, 0.8776], ["O", 0.7814, 0.3073, 0.7317], ["Sn", 0.7388, 0.5571, 0.5939], ["Sn", 0.3874, 0.7105, 0.7544], ["O", 0.4545, 0.2994, 0.9615], ["O", 0.2564, 0.2104, 0.8794], ["O", 0.3673, 0.8861, 0.4276], ["O", 0.33, 0.2965, 0.7953], ["O", 0.1644, 0.2245, 0.5604], ["O", 0.5224, 0.5906, 0.8256], ["Sn", 0.1822, 0.7545, 0.6765], ["O", 0.8749, 0.3793, 0.4408], ["O", 0.5219, 0.8962, 0.6455], ["Sn", 0.8813, 0.652, 0.7134], ["O", 0.7772, 0.808, 0.7071], ["O", 0.0928, 0.9291, 0.6901], ["O", 0.5831, 0.6806, 0.61], ["Sn", 0.1033, 0.393, 0.5683], ["Sn", 0.8532, 0.154, 0.9154], ["O", 0.4298, 0.8485, 0.7941], ["O", 0.1211, 0.1714, 0.8113], ["O", 0.967, 0.9778, 0.565]]}, "structure_after_r2scan": {"lattice_angstrom": [[11.106, 0.0, 0.0], [0.0, 11.106, 0.0], [0.0, 0.0, 32.529]], "sites_fractional": [["Si", 0.0226, 0.0243, 0.4357], ["Ge", 0.2209, 0.2466, 0.4282], ["Si", 0.9727, 0.484, 0.4266], ["Ge", 0.2601, 0.7899, 0.4219], ["Si", 0.5098, 0.9492, 0.4296], ["Ge", 0.77, 0.2701, 0.4316], ["Si", 0.5399, 0.5156, 0.4413], ["Ge", 0.6893, 0.7812, 0.4422], ["Si", 0.1066, 0.3762, 0.3823], ["Ge", 0.3804, 0.1469, 0.3872], ["Si", 0.111, 0.8929, 0.3853], ["Ge", 0.3544, 0.6306, 0.3838], ["Si", 0.6278, 0.3854, 0.3902], ["Ge", 0.8806, 0.1239, 0.3901], ["Si", 0.6275, 0.8651, 0.3772], ["Ge", 0.8771, 0.6296, 0.3832], ["Si", 0.9957, 0.2434, 0.3416], ["Ge", 0.2518, 0.0067, 0.3437], ["Si", 0.0035, 0.7556, 0.3425], ["Ge", 0.2395, 0.4956, 0.341], ["Si", 0.5105, 0.2616, 0.3437], ["Ge", 0.7536, 0.0044, 0.3426], ["Si", 0.4992, 0.7393, 0.3408], ["Ge", 0.7464, 0.5032, 0.3428], ["Si", 0.1223, 0.125, 0.2987], ["Ge", 0.3778, 0.375, 0.2987], ["Si", 0.1223, 0.625, 0.2987], ["Ge", 0.3778, 0.875, 0.2987], ["Si", 0.6223, 0.125, 0.2987], ["Ge", 0.8778, 0.375, 0.2987], ["Si", 0.6223, 0.625, 0.2987], ["Ge", 0.8778, 0.875, 0.2987], ["Si", 0.0027, 0.0, 0.2561], ["Ge", 0.2472, 0.25, 0.2561], ["Si", 0.0027, 0.5, 0.2561], ["Ge", 0.2472, 0.75, 0.2561], ["Si", 0.5027, 0.0, 0.2561], ["Ge", 0.7472, 0.25, 0.2561], ["Si", 0.5027, 0.5, 0.2561], ["Ge", 0.7472, 0.75, 0.2561], ["Si", 0.1223, 0.375, 0.2134], ["Ge", 0.3778, 0.125, 0.2134], ["Si", 0.1223, 0.875, 0.2134], ["Ge", 0.3778, 0.625, 0.2134], ["Si", 0.6223, 0.375, 0.2134], ["Ge", 0.8778, 0.125, 0.2134], ["Si", 0.6223, 0.875, 0.2134], ["Ge", 0.8778, 0.625, 0.2134], ["Si", 0.0027, 0.25, 0.1707], ["Ge", 0.2472, 0.0, 0.1707], ["Si", 0.0027, 0.75, 0.1707], ["Ge", 0.2472, 0.5, 0.1707], ["Si", 0.5027, 0.25, 0.1707], ["Ge", 0.7472, 0.0, 0.1707], ["Si", 0.5027, 0.75, 0.1707], ["Ge", 0.7472, 0.5, 0.1707], ["Si", 0.1223, 0.125, 0.128], ["Ge", 0.3778, 0.375, 0.128], ["Si", 0.1223, 0.625, 0.128], ["Ge", 0.3778, 0.875, 0.128], ["Si", 0.6223, 0.125, 0.128], ["Ge", 0.8778, 0.375, 0.128], ["Si", 0.6223, 0.625, 0.128], ["Ge", 0.8778, 0.875, 0.128], ["Si", 0.9991, 0.0017, 0.0862], ["Ge", 0.2469, 0.2484, 0.0842], ["Si", 0.0045, 0.499, 0.0823], ["Ge", 0.2489, 0.7484, 0.0852], ["Si", 0.5019, 0.9964, 0.0838], ["Ge", 0.7455, 0.2546, 0.0865], ["Si", 0.4946, 0.5079, 0.0848], ["Ge", 0.7475, 0.7553, 0.0855], ["Si", 0.1236, 0.3692, 0.0393], ["Ge", 0.3783, 0.1224, 0.041], ["Si", 0.1208, 0.8783, 0.0443], ["Ge", 0.3963, 0.649, 0.0395], ["Si", 0.6119, 0.373, 0.0448], ["Ge", 0.8822, 0.1359, 0.046], ["Si", 0.6286, 0.8765, 0.0407], ["Ge", 0.858, 0.6175, 0.0414], ["Si", 0.0139, 0.2281, 0.9987], ["Ge", 0.2245, 0.019, 0.0002], ["Si", 0.0571, 0.74, 0.9946], ["Ge", 0.2436, 0.5201, 0.004], ["Si", 0.5197, 0.2332, 0.0021], ["Ge", 0.739, 0.0348, 0.0028], ["Si", 0.5853, 0.7616, 0.9828], ["Ge", 0.7084, 0.5135, 0.9996], ["O", 0.7326, 0.5845, 0.7505], ["O", 0.7833, 0.5145, 0.9507], ["Sn", 0.8037, 0.8886, 0.766], ["Sn", 0.414, 0.2434, 0.9095], ["Sn", 0.4115, 0.7535, 0.8472], ["O", 0.9094, 0.7154, 0.9926], ["O", 0.7409, 0.9107, 0.6235], ["O", 0.7848, 0.7429, 0.5562], ["O", 0.5479, 0.8516, 0.8769], ["O", 0.4608, 0.1448, 0.601], ["O", 0.4926, 0.7768, 0.7158], ["O", 0.1046, 0.7277, 0.8641], ["Sn", 0.9836, 0.0921, 0.689], ["O", 0.1837, 0.3927, 0.6153], ["O", 0.9741, 0.9662, 0.4774], ["O", 0.6851, 0.0144, 0.7409], ["O", 0.8008, 0.568, 0.6699], ["O", 0.0875, 0.3934, 0.79], ["O", 0.8158, 0.0212, 0.9546], ["O", 0.0309, 0.6715, 0.6744], ["O", 0.5722, 0.1686, 0.7958], ["O", 0.1908, 0.5016, 0.8599], ["O", 0.5888, 0.1394, 0.683], ["O", 0.7392, 0.2047, 0.4788], ["O", 0.2153, 0.7831, 0.7382], ["Sn", 0.3863, 0.9744, 0.6077], ["La", 0.37, 0.0693, 0.8179], ["O", 0.8656, 0.8304, 0.8927], ["O", 0.9424, 0.4446, 0.6099], ["O", 0.1239, 0.1272, 0.4451], ["Sn", 0.6454, 0.8258, 0.5784], ["O", 0.8166, 0.0737, 0.6692], ["Sn", 0.7217, 0.9023, 0.8654], ["O", 0.0204, 0.7371, 0.5341], ["O", 0.1043, 0.7632, 0.948], ["O", 0.9507, 0.0283, 0.7512], ["O", 0.7569, 0.3103, 0.8942], ["O", 0.9545, 0.7752, 0.76], ["Sn", 0.8904, 0.8567, 0.5203], ["O", 0.7107, 0.0891, 0.8777], ["O", 0.8431, 0.2349, 0.8074], ["Sn", 0.9611, 0.0929, 0.8183], ["La", 0.0982, 0.9141, 0.8927], ["O", 0.9974, 0.1284, 0.6266], ["Sn", 0.4058, 0.9138, 0.9193], ["O", 0.8162, 0.983, 0.8177], ["O", 0.6896, 0.373, 0.6491], ["O", 0.5024, 0.3056, 0.8611], ["Sn", 0.1255, 0.0566, 0.5858], ["O", 0.3093, 0.9241, 0.8652], ["Sn", 0.1853, 0.2582, 0.7565], ["O", 0.6128, 0.6397, 0.4474], ["O", 0.9691, 0.0833, 0.8805], ["Sn", 0.7068, 0.5949, 0.8158], ["O", 0.7088, 0.1785, 0.5899], ["Sn", 0.1726, 0.6199, 0.9086], ["O", 0.0798, 0.9437, 0.815], ["Sn", 0.8342, 0.0528, 0.6004], ["O", 0.9685, 0.5174, 0.7359], ["Sn", 0.363, 0.4168, 0.5086], ["O", 0.7556, 0.9828, 0.542], ["Sn", 0.6771, 0.4695, 0.7026], ["O", 0.6261, 0.145, 0.9852], ["O", 0.7236, 0.7792, 0.8116], ["O", 0.3013, 0.6153, 0.6753], ["Sn", 0.67, 0.2446, 0.8428], ["O", 0.4665, 0.0773, 0.9035], ["O", 0.5227, 0.4465, 0.485], ["O", 0.0294, 0.2468, 0.7189], ["O", 0.289, 0.6798, 0.8089], ["O", 0.4661, 0.8339, 0.9683], ["La", 0.0884, 0.6274, 0.8044], ["O", 0.9304, 0.2664, 0.9595], ["Sn", 0.67, 0.9609, 0.6799], ["Sn", 0.1168, 0.9346, 0.755], ["O", 0.6914, 0.7855, 0.9492], ["O", 0.4936, 0.0944, 0.4248], ["O", 0.4249, 0.3342, 0.6485], ["Sn", 0.9048, 0.3834, 0.7735], ["O", 0.2698, 0.3057, 0.4751], ["O", 0.0594, 0.548, 0.459], ["Sn", 0.3092, 0.2647, 0.6038], ["O", 0.407, 0.3466, 0.5606], ["O", 0.311, 0.8232, 0.6402], ["O", 0.5344, 0.3591, 0.7335], ["O", 0.5942, 0.8999, 0.4676], ["Sn", 0.6265, 0.1157, 0.5198], ["O", 0.2553, 0.9729, 0.9482], ["Sn", 0.6404, 0.1975, 0.7395], ["O", 0.112, 0.6167, 0.0117], ["Sn", 0.1478, 0.3318, 0.851], ["O", 0.2419, 0.7572, 0.4741], ["O", 0.3396, 0.7166, 0.9021], ["O", 0.5305, 0.5536, 0.6803], ["O", 0.8204, 0.7731, 0.47], ["Sn", 0.5836, 0.2417, 0.6312], ["O", 0.2503, 0.9464, 0.568], ["O", 0.3868, 0.5354, 0.7527], ["Sn", 0.8686, 0.4555, 0.8894], ["O", 0.2375, 0.5044, 0.9491], ["La", 0.0551, 0.4416, 0.6688], ["O", 0.5838, 0.6147, 0.9888], ["O", 0.111, 0.1265, 0.9839], ["O", 0.5021, 0.9156, 0.5646], ["Sn", 0.8304, 0.6887, 0.9303], ["O", 0.2521, 0.1021, 0.6314], ["O", 0.2387, 0.0758, 0.7544], ["O", 0.9896, 0.3299, 0.8778], ["Sn", 0.133, 0.6495, 0.5016], ["O", 0.6503, 0.4103, 0.8102], ["O", 0.9782, 0.5816, 0.9134], ["Sn", 0.4652, 0.7224, 0.6585], ["O", 0.2396, 0.5323, 0.5291], ["O", 0.2367, 0.3622, 0.7087], ["O", 0.8782, 0.5065, 0.8197], ["Sn", 0.3864, 0.4524, 0.6952], ["Sn", 0.4666, 0.4254, 0.7969], ["O", 0.4013, 0.5377, 0.4267], ["O", 0.7488, 0.5943, 0.8777], ["O", 0.7743, 0.3259, 0.7316], ["Sn", 0.775, 0.5245, 0.6023], ["Sn", 0.3861, 0.7227, 0.7587], ["O", 0.4528, 0.3044, 0.964], ["O", 0.2582, 0.2235, 0.8823], ["O", 0.3753, 0.8987, 0.4284], ["O", 0.3257, 0.3027, 0.7965], ["O", 0.1683, 0.2159, 0.5618], ["O", 0.519, 0.6101, 0.8203], ["Sn", 0.1799, 0.7657, 0.6762], ["O", 0.8784, 0.3886, 0.4454], ["O", 0.5157, 0.9134, 0.6523], ["Sn", 0.8808, 0.6683, 0.7135], ["O", 0.7732, 0.8215, 0.7082], ["O", 0.0898, 0.936, 0.6915], ["O", 0.5703, 0.6916, 0.6112], ["Sn", 0.0692, 0.3902, 0.5619], ["Sn", 0.8471, 0.1602, 0.9177], ["O", 0.4327, 0.8636, 0.7962], ["O", 0.1196, 0.183, 0.8139], ["O", 0.9716, 0.9713, 0.5688]]}, "definitions": "The barrier for holes is the channel's valence edge less the insulator's, and that for electrons is the insulator's conduction edge less the channel's. By our own rule, the glass's valence edge passes over one filled level for every 20 anions, which in oxides usually puts it 0.2 to 0.7 eV under the highest, and with nitrogen can put it further. Its conduction edge passes over up to as many empty levels that are spread over fewer than ten atoms.", "run_times": ["r²SCAN and HSE06 on the channel's crystal in our DFT code (8 atoms): 40 s on 16 vCPUs (AMD EPYC).", "melt, quench and vibrations of the glass with PET-MAD, 6 runs (109 atoms): 833 to 1,962 s each on 4 vCPUs (AMD EPYC, Intel Xeon).", "r²SCAN relaxation of the glass in our DFT code, 6 runs (109 atoms): 320 to 971 s each on 16 vCPUs (Intel Xeon).", "levels of the glass in our DFT code, once with HSE06 and twice with dielectric-dependent PBE0, 6 runs (109 atoms): 353 to 1,019 s each on 16 vCPUs (AMD EPYC, Intel Xeon).", "melt and quench of the insulator on the channel with PET-MAD, 10 runs (228 atoms): 591 to 2,009 s each on 16 vCPUs (AMD EPYC, Intel Xeon).", "r²SCAN relaxation of the stack in our DFT code, 10 runs (228 atoms): 285 to 948 s each on 16 vCPUs (AMD EPYC, Intel Xeon)."]}